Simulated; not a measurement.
{"formula": "Pd7SnSi2", "space_group": "I4/mmm", "property": "relaxed structure and formation energy", "method": {"name": "r²SCAN", "program": "dft", "known_error": "On alloys and other crystals with few anions or none in our tests, it missed measured formation enthalpies by 0.05 eV per atom and volumes by 1.5% on average. Its competing phases and elements may have used any of our builds. Put on one zero, their energies agreed within 0.13 meV per atom in nine of ten, but about one magnetic run in fifty ended in another state."}, "notes": ["A learned potential took the relaxation's first steps, and DFT finished it. No distortion of lower symmetry was looked for, except any that an order of spins or orbitals brings, so the crystal may be unstable against one.", "The values with spin–orbit coupling rest on a further run, with no atom moved. All the others leave it out.", "The hull is built from a list of measured and predicted phases of these elements, in the same method. Most of those were relaxed by a learned potential and then loosely by DFT, which in a few left the potential's cell as it was.", "In our tests the cohesive energies of 22 transition metals missed by 0.4 eV per atom on average, and a compound carries its elements' errors in proportion.", "The states at the Fermi level are averaged over about 0.1 eV.", "A label such as Pd1 counts that element's sites, in the structure's order.", "The formation energy is relative to fcc Pd (ferromagnetic in r²SCAN, unlike the real metal; the moments lower that metal by about 10 meV per Pd atom), grey Sn and diamond Si.", "Our list of phases has no other structure of this formula, so none was compared.", "r²SCAN puts grey tin, the reference for Sn, about 0.1 eV per atom too far below white tin, the metal (against the real difference in Mehl et al., arXiv:2010.07168). So a metal's formation energy can be about 0.1 eV too high for each Sn atom, as our fit to measured intermetallics also finds, with a wide scatter. That changes its energy above the hull only where elemental Sn is a competing phase."], "structure": {"cell": {"a": 3.975, "c": 19.686}, "sites": [["Pd", "2a", 0, 0, 0], ["Pd", "4d", 0, 0.5, 0.25], ["Pd", "8g", 0, 0.5, 0.105], ["Sn", "2b", 0, 0, 0.5], ["Si", "4e", 0, 0, 0.1747]], "relaxed_in": "r²SCAN", "before_relaxation": {"source": "a calculated one from the Alexandria database", "space_group": "I4/mmm", "cell": {"a": 4.011, "c": 19.855}, "sites": [["Pd", "2a", 0, 0, 0], ["Pd", "4d", 0, 0.5, 0.25], ["Pd", "8g", 0, 0.5, 0.1051], ["Sn", "2b", 0, 0, 0.5], ["Si", "4e", 0, 0, 0.1748]]}}, "values": {"formation_energy_eV_per_atom": -0.616, "energy_above_hull_meV_per_atom": 17, "cohesive_energy_eV_per_atom": 4.75, "band_gap_eV": 0.0, "states_at_fermi_level_per_eV_per_atom": 0.3, "unenhanced_sommerfeld_coefficient_mJ_per_K2_per_mol_of_atoms": 0.7, "density_g_per_cm3": 9.82, "volume_Å3_per_atom": 15.55, "magnetic_order": "none", "formation_energy_with_spin_orbit_eV_per_atom": -0.61, "band_gap_with_spin_orbit_eV": 0.0, "states_at_fermi_level_with_spin_orbit_per_eV_per_atom": 0.3, "dimensions_of_bonding": 3, "is_polar": false, "nearest_neighbours_Å": {"Pd–Si": 2.42, "Pd–Sn": 2.81}, "neighbours": {"Pd1": "4 Sn at 2.81 Å and 8 Pd at 2.87 Å [cuboctahedron]", "Pd2": "4 Si at 2.48 Å and 6 Pd (4 at 2.81 and 2 at 2.86 Å)", "Pd3": "2 Si at 2.42 Å (111° apart), 7 Pd (4 at 2.81, 1 at 2.86 and 2 at 2.87 Å) and 2 Sn at 2.87 Å", "Sn": "12 Pd (4 at 2.81 and 8 at 2.87 Å) [cuboctahedron]", "Si": "8 Pd (4 at 2.42 and 4 at 2.48 Å) [cube]"}, "shortest_distances_of_other_pairs_Å": {"Sn–Sn": 3.97, "Si–Si": 3.97}, "lowest_mixture_of_other_formulas": [{"formula": "Pd5SnSi", "space_group": "P4/mmm", "share_of_atoms": 0.7, "formation_energy_eV_per_atom": -0.612, "structure_is_from": "the Materials Project"}, {"formula": "Pd2Si", "space_group": "P-62m", "share_of_atoms": 0.3, "formation_energy_eV_per_atom": -0.683, "structure_is_from": "the Materials Project"}], "energy_above_that_mixture_meV_per_atom": 17}, "notes_on_the_results": {"notes": ["The relaxed crystal is itself among the listed phases, one from Alexandria.", "No lower state came from starting with parallel spins.", "Its electrons could fill whole bands, but these overlap the next by at least 1.38 eV."]}, "run_times": {"relaxation_and_ground_state": ["The learned potential PET-MAD, first guess at the structure, which DFT may not use (10 atoms): 11 s on 4 vCPUs (Intel Xeon).", "r²SCAN single point, 5 runs (10 atoms): from 8 s (243 k-points, light settings) to 20 s (675 k-points) on 4 vCPUs (AMD EPYC), summing to 63 s.", "r²SCAN relaxation (10 atoms, 256 k-points, 4 steps): 17 s on 4 vCPUs (AMD EPYC).", "r²SCAN single point with band energies (10 atoms, 288 k-points, bands at 157 k-points): 11 s on 16 vCPUs (AMD EPYC).", "r²SCAN single point with density of states (10 atoms, 144 k-points, 1,152-point k-mesh for the density of states): 19 s on 4 vCPUs (AMD EPYC).", "r²SCAN+SOC single point with density of states (10 atoms, 144 k-points, 1,152-point k-mesh for the density of states): 18 s on 16 vCPUs (AMD EPYC).", "Together these used 15 vCPU-minutes."]}}